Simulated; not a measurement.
{"formula": "Cu4Au4Zn", "space_group": "I4/mmm", "property": "optical response and colour of a metal", "method": {"name": "r²SCAN", "program": "dft", "known_error": "In our tests on 21 metals, its reflectance near 633 nm missed the measured one by 4 percentage points in the median, but by 19 to 28 in copper, TiN and AuAl₂, and in an earlier test by 38 in VN."}, "notes": ["The spectrum is that of independent particles, without local fields or spin–orbit coupling. The free electrons' damping isn't calculated, but taken as 0.1 eV. The transitions between bands are smeared by 0.1 eV, and their lifetimes, which would smooth peaks and dips, are left out.", "A reflectance is a flat surface's at normal incidence, and the colour is that of its mirror reflection in daylight. They and ε are means over polarisations. The film is free-standing and has that mean ε, and the sunlight is AM1.5G. The sphere is far smaller than the wavelength, and a value for a range is a mean over photon energy.", "r²SCAN puts the filled d bands of Cu and Au too high, so any transitions from them begin too low, in a true metal by some tenths of an eV.", "The lowest plasmon is taken as the first energy at which ε₁ rises through zero with an ε₂ under 2, or under 5 if that zero is sharp."], "structure": {"cell": {"a": 8.25, "c": 3.828}, "sites": [["Cu", "8h", 0.3366, 0.3366, 0], ["Au", "8i", 0.316, 0, 0], ["Zn", "2a", 0, 0, 0]], "relaxed_in": "r²SCAN", "starting_structure": "a calculated one from the Alexandria database"}, "values": {"unscreened_plasma_energy_of_free_electrons_eV": 7.53, "polarisation_of_plasmon_and_onset": "none, as they are those of the mean ε", "lowest_plasmon_eV": null, "interband_onset_eV": null, "reflectance_percent": {"450 nm": 50, "550 nm": 65, "633 nm": 81, "650 nm": 83}, "permittivity_at_633_nm": {"ε1": -12, "ε2": 5.6}, "interband_ε2": {"0.5 eV": 124, "0.75 eV": 46, "1 eV": 17, "1.25 eV": 9.4, "1.5 eV": 5.8, "2 eV": 5.1, "3 eV": 8.1, "5 eV": 5.0}, "plasmonic_quality_−ε1/ε2_at_633_nm": 2.2, "colour_CIELAB": {"L*": 85, "a*": 5, "b*": 15, "C*": 16}, "sunlight_absorbed_by_an_opaque_piece_percent": 21, "daylight_through_a_10_nm_film_percent": 45, "width_of_hyperbolic_range_eV": 0.0, "absorption_of_a_small_sphere_in_water_um2_per_um3": {"400 to 700 nm": 28, "700 to 1350 nm": 1.3}, "mean_interband_ε2_from_800_to_2500_nm": 33}, "ground_state": {"method": "r²SCAN", "program": "dft", "energy_above_hull_meV_per_atom": 9, "magnetic_order": "none"}, "notes_on_the_results": {"notes": ["The mean ε₁ first rises through zero at 7.87 eV, but with an ε₂ of 3.0 that is too damped to count as a plasmon. With such a loss a zero counts only if its width is under a fifth of its energy, and this one's width is more than that energy. The mean ε has no plasmon up to 22 eV.", "Up to 8 eV, the mean ε₂ of the transitions between bands has a local peak of 8.2 at 3.1 eV. It is already over 1 at 0.3 eV, the lowest energy that is looked at, so no onset is given.", "At 633 nm, depending on the polarisation, it reflects 82% across c and 78% along c, a contrast of 4 points.", "The absorption of a small sphere of it in water has no strong, clear peak between 0.5 and 5 eV, but rises to 80 μm² per μm³ by 5 eV. The sphere's plasmon needs ε₁ near −3.5 and a small ε₂."]}, "run_times": {"this_property": ["r²SCAN single point with independent-particle optics (9 atoms, 648 k-points, 125 bands, k·p interpolation between the k-points): 93 s on 4 vCPUs (AMD EPYC)."]}}